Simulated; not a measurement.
{"formula": "LiTlSnTe2", "space_group": "C2/m", "property": "band gap", "method": {"name": "HSE06, without phonons or spin–orbit coupling, but for the values that name the coupling", "program": "dft", "known_error": "In our tests on 27 semiconductors to which it gave under 1 eV, HSE06 missed the measured gap by 0.2 eV on average."}, "notes": ["HSE06's band edges were sought on its k-mesh, at points where the ground state's bands lie at or near their edges, and where its own levels pointed to a narrower gap. So a place that symmetry doesn't fix is usually taken from those bands, and is only rough.", "The change that spin–orbit coupling makes to the gap is from HSE06 made self-consistent with it.", "In our tests on 16 gaps under 4 eV, HSE06 with the coupling was 0.2 eV narrower than measured on average, and it can be 1 eV narrower in an ionic crystal.", "Coordinates of k are in the reciprocal axes of the conventional cell."], "values": {"band_gap_eV": 0.82, "gap_type": "indirect", "valence_top_at": "near k = (0.13, 0, 0.26)", "conduction_bottom_at": "near k = (0.69, 0, −0.47)", "least_direct_gap_eV": 1.29, "least_direct_gap_at": "near k = (0.57, 0, −0.4)", "band_gap_with_spin_orbit_eV": 0.7, "least_direct_gap_with_spin_orbit_eV": 1.1}, "structure": {"cell": {"a": 17.018, "b": 4.451, "c": 10.377, "beta": 126.42}, "sites": [["Li", "4i", 0.0652, 0, 0.1846], ["Tl", "4i", 0.1964, 0, 0.6599], ["Sn", "4i", 0.4095, 0, 0.2164], ["Te", "4i", 0.1413, 0, 0.0082], ["Te", "4i", 0.3799, 0, 0.6276]], "relaxed_in": "r²SCAN+rVV10", "starting_structure": "a calculated one from the Alexandria database"}, "ground_state": {"method": "r²SCAN+rVV10", "program": "dft", "energy_above_hull_meV_per_atom": 54, "band_gap_eV": 0.62, "band_gap_with_spin_orbit_eV": 0.52, "magnetic_order": "none"}, "run_times": {"this_property": ["HSE06 single point with band energies, 2 runs (10 atoms): 10 s (16 k-points, bands at 3 k-points) and 35 s (54 k-points, bands at 8 k-points) on 16 vCPUs (Intel Xeon).", "HSE06+SOC single point with band energies (10 atoms, 16 k-points, bands at 3 k-points): 2.0 min on 16 vCPUs (Intel Xeon).", "Together these used 44 vCPU-minutes."]}}